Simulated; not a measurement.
{"formula": "URhSi", "space_group": "Pnma", "property": "magnetic ground state among collinear orders", "method": {"name": "r²SCAN", "program": "dft", "known_error": "On compounds of Ce, Yb and the actinides in our tests, it told rightly whether a magnet has a net moment or is an antiferromagnet in 29 of 41, and gave moments to 30 of 43 that have no magnetic order."}, "notes": ["The moments are spins alone, and a site's is that within a sphere whose radius is about 0.4 of its atom's shortest bond.", "The values with spin–orbit coupling rest on a further run, with no atom moved and the spins started along c. All the others leave it out.", "A partly filled 5f shell has several states in r²SCAN, and a calculation can end in one that is up to 0.1 eV per atom above the lowest, with another gap and another ranking of the magnetic orders. In our tests, r²SCAN's volumes for metals with moments on uranium ran from 4% too small to 7% too large.", "The moments on uranium are the spins alone, without the orbital moment, which opposes the spin and is usually as large or larger. The real moments on uranium, and their order, may be quite different, and in many such metals they vanish.", "The fillings of the 5f orbitals in these states weren't compared, so some of the difference between them may not be a coupling of the spins.", "DFT can miss strong correlation in the 5f bands of uranium, so the real states at the Fermi level may be quite different.", "r²SCAN can give a metal moments that are too large, or that the real one lacks, and can choose the wrong order."], "caution": "Some of these results are doubtful; see the notes after them.", "structure": {"cell": {"a": 7.245, "b": 4.231, "c": 7.071}, "sites": [["U", "4c", -0.0092, 0.25, 0.1715], ["Rh", "4c", 0.1352, 0.25, 0.5731], ["Si", "4c", 0.296, 0.25, 0.8911]], "relaxed_in": "r²SCAN", "starting_structure": "a calculated one from the Materials Project"}, "values": {"magnetic_order": "antiferromagnetic", "kind_of_order_is_decided_in_this_method": true, "net_moment_μB_per_formula_unit": 0.0, "site_moments_μB": {"U": [2.23, -2.23], "Rh": [0.09, -0.09]}, "with_spin_orbit": {"sizes_of_spin_moments_μB": {"U": 2.05}}, "without_it_on_the_same_k_points": {"sizes_of_spin_moments_μB": {"U": 2.23}}, "list_of_orders": [{"order": "the ground state's order (spins opposed in none of the U–U pairs at 3.17 Å, all at 3.81 Å and all at 6.94 Å)", "energy_meV_per_magnetic_atom": -37}, {"order": "spins opposed in half of the U–U pairs at 3.17 Å, none at 3.81 Å and all at 6.94 Å", "energy_meV_per_magnetic_atom": -22}, {"order": "spins opposed in half of the U–U pairs at 3.17 Å, none at 3.81 Å and none at 6.94 Å", "energy_meV_per_magnetic_atom": -17.9}, {"order": "spins opposed in half of the U–U pairs at 3.17 Å, all at 3.81 Å and all at 6.94 Å", "energy_meV_per_magnetic_atom": -5.4}, {"order": "parallel spins", "energy_meV_per_magnetic_atom": 0}, {"order": "spins opposed in all of the U–U pairs at 3.17 Å, all at 3.81 Å and all at 6.94 Å", "energy_meV_per_magnetic_atom": 4.2}]}, "measured": ["Measured: saturation moment per atom 0.1667 μB (single crystal, 1.5 K, magnetization).", "Measured: saturation moment per atom 0.1903 μB (single crystal, 2 K, SQUID magnetometry)."], "ground_state": {"method": "r²SCAN", "program": "dft", "energy_above_hull_meV_per_atom": 15}, "notes_on_the_results": {"notes": ["By their coarse meshes of k-points, the list's energies can be several meV off.", "Spins are parallel out to 3.22 Å, and opposed in all of the U–U pairs at 3.79 Å and in none at 4.23 Å. The spins form alternating (100) layers, 3.6 Å apart.", "This is the lowest state found from 23 collinear starts. The list's distances and energies, per U, are from rougher runs with fewer k-points, on one structure close to the final one. With the two compared states relaxed and with the full k-points, this state lies 31 meV per U below parallel spins. The list leaves out further states, from +14.6 up."]}}